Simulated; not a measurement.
{"formula": "RuIr2Ga4", "space_group": "I4/mmm", "property": "plasma frequency and Fermi velocity", "method": {"name": "r²SCAN", "program": "The DFT code and BoltzTraP2 26.3.1", "known_error": "In our tests on 28 metals, its plasma frequencies missed the measured ones by 13% in the median and were mostly too high, most of all in the magnets Fe and FeSn, at 1.7 and 2.6 times the measured."}, "notes": ["BoltzTraP2 interpolated the bands from 453 irreducible k-points. The sums over the Fermi surface are at 300 K, without spin–orbit coupling. The plasma frequency is Drude's, unscreened. All electrons are taken to have one mean free path λ, which isn't calculated. Correlations that make electrons heavier are left out."], "structure": {"cell": {"a": 5.978, "c": 5.916}, "sites": [["Ru", "2a", 0, 0, 0], ["Ir", "4c", 0, 0.5, 0], ["Ga", "8f", 0.25, 0.25, 0.25]], "relaxed_in": "r²SCAN", "starting_structure": "a calculated one from the Alexandria database"}, "values": {"plasma_frequency_eV": 4.15, "rms_fermi_velocity_1e5_m_per_s": 5.59, "resistivity_times_mean_free_path_1e-16_ohm_m2": 18.3, "lowest_plasma_frequency_eV": 3.95, "highest_plasma_frequency_eV": 4.51, "resistivity_times_mean_free_path_along_best_axis_1e-16_ohm_m2": 15.7, "resistivity_times_mean_free_path_along_worst_axis_1e-16_ohm_m2": 20.0}, "ground_state": {"method": "r²SCAN", "program": "dft", "energy_above_hull_meV_per_atom": 83, "magnetic_order": "none"}, "notes_on_the_results": {"notes": ["The plasma frequency is 3.95 eV in the ab plane and 4.51 along c, with a root mean square of 4.15. On their own k-mesh, these sums have 0.32 states per eV and atom at the Fermi level.", "The resistivity times λ is 20.0 × 10⁻¹⁶ Ω m² in the ab plane and 15.7 along c, with a harmonic mean of 18.3."]}, "run_times": {"this_property": ["r²SCAN single point with band energies, 2 runs (7 atoms, 8×8×8 k-mesh): 10 s (bands at 180 k-points) and 13 s (bands at 75 k-points) on 4 vCPUs.", "r²SCAN single point with band energies, 3 runs (7 atoms, 8×8×8 k-mesh): from 9 s to 9 s (both of those: bands at 320 k-points) on 16 vCPUs (AMD EPYC), summing to 27 s.", "BoltzTraP2, band interpolation and Boltzmann transport, 3 runs (7 atoms, 5 bands): from 10 s (453 irreducible k-points) to 11 s (180 irreducible k-points) on 4 vCPUs (Intel Xeon), summing to 32 s.", "Together these used 11 vCPU-minutes."]}}